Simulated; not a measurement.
{"formula": "Nb2RuSi2", "space_group": "C2/m", "property": "optical response and colour of a metal", "method": {"name": "r²SCAN", "program": "dft", "known_error": "In our tests on 21 metals, its reflectance near 633 nm missed the measured one by 4 percentage points in the median, but by 19 to 28 in copper, TiN and AuAl₂, and in an earlier test by 38 in VN."}, "notes": ["The spectrum is that of independent particles, without local fields or spin–orbit coupling. The free electrons' damping isn't calculated, but taken as 0.1 eV. The transitions between bands are smeared by 0.1 eV, and their lifetimes, which would smooth peaks and dips, are left out.", "A reflectance is a flat surface's at normal incidence, and the colour is that of its mirror reflection in daylight. They and ε are means over polarisations. The film is free-standing and has that mean ε, and the sunlight is AM1.5G. The sphere is far smaller than the wavelength, and a value for a range is a mean over photon energy.", "The lowest plasmon is taken as the first energy at which ε₁ rises through zero with an ε₂ under 2, or under 5 if that zero is sharp. The strongest peak of energy loss can lie far higher. Over 8 eV ε₁ often grazes zero, so the plasmon can be many eV wide, and another zero could have counted. Its energy hasn't been tested against measurement."], "values": {"unscreened_plasma_energy_of_free_electrons_eV": 2.61, "least_unscreened_plasma_energy_over_polarisations_eV": 2.5, "polarisation_of_plasmon_and_onset": "none, as they are those of the mean ε", "lowest_plasmon_eV": 21.05, "interband_onset_eV": null, "reflectance_percent": {"450 nm": 54, "550 nm": 56, "633 nm": 56, "650 nm": 56}, "permittivity_at_633_nm": {"ε1": 5.6, "ε2": 28}, "interband_ε2": {"0.5 eV": 63, "0.75 eV": 47, "1 eV": 40, "1.25 eV": 32, "1.5 eV": 30, "2 eV": 27, "3 eV": 16, "5 eV": 10}, "colour_CIELAB": {"L*": 80, "a*": -1, "b*": 2, "C*": 2}, "sunlight_absorbed_by_an_opaque_piece_percent": 43, "daylight_through_a_10_nm_film_percent": 17, "width_of_hyperbolic_range_eV": 0.0, "absorption_of_a_small_sphere_in_water_um2_per_um3": {"400 to 700 nm": 12, "700 to 1350 nm": 3.9}, "mean_interband_ε2_from_800_to_2500_nm": 40}, "structure": {"cell": {"a": 9.885, "b": 3.825, "c": 9.14, "beta": 118.57}, "sites": [["Nb", "4i", 0.0133, 0, 0.1819], ["Nb", "4i", 0.1871, 0, 0.5989], ["Ru", "4i", 0.2788, 0, 0.13], ["Si", "4i", 0.364, 0, 0.927], ["Si", "4i", 0.4774, 0, 0.618]], "relaxed_in": "r²SCAN", "starting_structure": "a calculated one from the Alexandria database"}, "ground_state": {"method": "r²SCAN", "program": "dft", "energy_above_hull_meV_per_atom": 57, "magnetic_order": "none"}, "notes_on_the_results": {"notes": ["The free electrons' plasma energy is 2.61 eV (2.8 at 5° from c, 2.6 nearly perpendicular to the bc plane and 2.5 along b). The mean ε₁ first rises through zero at 0.28 eV, but with an ε₂ of 100 that is too damped to count as a plasmon. The lowest zero that is sharp, or has little loss, is the plasmon at 21.05 eV.", "The mean ε₂ of the transitions between bands is already over 1 at 0.3 eV, the lowest energy that is looked at, so no onset is given. A clear window, in which it stays under 1 just above the plasmon, is looked for only where the plasmon lies under 5 eV.", "At 633 nm, by axis, ε is −0.13 + 26i at 3° from a, 5.5 + 27i nearly perpendicular to the ab plane and 11 + 30i along b.", "The absorption of a small sphere of it in water has no strong, clear peak between 0.5 and 5 eV, but rises to 45 μm² per μm³ by 5 eV. The sphere's plasmon needs ε₁ near −3.5 and a small ε₂.", "From 3.68 eV to 4.84 eV, ε₁ is negative for one polarisation and positive for another, and that is the widest of several such stretches. But to count as hyperbolic it has to be larger in size than ε₂ in both, and no such range is 0.05 eV wide. Within that stretch it comes nearest at 4.33 eV, where ε is −1.4 + 12i at 50° from a and 1.3 + 12i at 22° from c."]}, "run_times": {"this_property": ["r²SCAN single point with independent-particle optics (10 atoms, 432 k-points, 216-point k-mesh for the optics, 128 bands, k·p interpolation between the k-points): 34 s on 16 vCPUs (AMD EPYC)."]}}